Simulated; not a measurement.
{"formula": "Ba2Sr3Au4", "space_group": "P2_1/c", "property": "Bader charges", "method": {"name": "r²SCAN, with Bader's analysis of the density", "program": "our DFT code", "known_error": "In our tests on over 100 crystals, our DFT code's and VASP's mean charges of an element differed by 0.01 e in the median, and by about 0.3 e at most, in perchlorates, where our DFT code's match a calculation with all the electrons."}, "notes": ["Sites are numbered by element in the order of the structure's list, and are given only where an element's atoms differ by 0.05 e or more.", "A Bader charge is not an oxidation state: in a salt it's usually smaller, and in an alloy it also counts how the atoms share the space.", "Our own script averages the atoms' charges, and gives any maximum of the density on a bond between two like atoms of a non-metal or metalloid to those atoms.", "Electrons between the atoms, as in an electride, count as an atom's unless the density has a maximum there.", "The values leave out spin–orbit coupling."], "values": {"mean_charges_e": {"Ba": 1.17, "Sr": 1.29, "Au": -1.55}, "charges_of_unlike_sites_e": {"Sr1": 1.26, "Sr2": 1.31}, "mean_basin_volumes_Å3": {"Ba": 31.7, "Sr": 21.7, "Au": 41.8}}, "structure": {"cell": {"a": 8.542, "b": 8.539, "c": 8.536, "beta": 108.18}, "sites": [["Ba", "4e", 0.3007, 0.1772, 0.4189], ["Sr", "2a", 0, 0, 0], ["Sr", "4e", 0.2564, 0.6694, 0.2493], ["Au", "4e", 0.0019, 0.1239, 0.6228], ["Au", "4e", 0.4106, 0.5326, 0.6237]], "relaxed_in": "r²SCAN", "starting_structure": "a calculated one from the Alexandria database"}, "ground_state": {"method": "r²SCAN", "program": "our DFT code", "energy_above_hull_meV_per_atom": 0, "magnetic_order": "none"}, "run_times": {"this_property": ["Our DFT code, r²SCAN single point with Bader charges (18 atoms, 144 k-points): 34 s on 16 vCPUs (AMD EPYC)."]}}